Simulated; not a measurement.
{"formula": "ScTiO3", "space_group": "R-3", "property": "surface energy and band edges", "of": {"face": "(0 0 0 1)", "termination": "Sc, with 3 O at 0.88 Å beneath it as cut"}, "method": {"name": "r²SCAN+U (U = 1.4 eV on Ti) on a slab, with HSE06 for the band edges that are marked so", "program": "dft", "known_error": "Magnets with a gap are untested, and on ten faces of other crystals ionisation energies were on average 0.8 eV too low in r²SCAN and 0.4 eV off in HSE06, and up to 1.7 and 1.1 too low. No slab in those tests had a U."}, "notes": ["The slab was started in the crystal's magnetic order, and no other was tried at the face.", "The band edges are the crystal's own, and leave out the face's states in the gap.", "The moments are sizes, for each element's outermost atoms, however deep those lie. Each is within a sphere whose radius is about 0.4 of its atom's shortest bond, so a change in that bond at the face changes the value by that alone.", "The cut breaks 24.8 Sc–O (2.20 Å) bonds per nm², for the two new faces together.", "The slab is bare and stoichiometric. A learned potential (PET-OMat) chose its cut and starting positions, from which r²SCAN+U relaxed it, with its middle held. A reconstruction may have been missed.", "The remaining notes are on the crystal's structure and ground state.", "r²SCAN+U can choose the wrong magnetic order, or give one to a crystal that really has none.", "A U can give moments to a compound with one d electron that really has none, as it does the metal SrVO₃, and VO₂, whose ions really pair."], "caution": "Some of these results are doubtful; see the notes after them.", "structure": {"cell": {"a": 5.281, "c": 13.923}, "sites": [["Sc", "6c", 0, 0, 0.1443], ["Ti", "6c", 0, 0, 0.3501], ["O", "18f", 0.005, 0.3061, 0.2522]], "relaxed_in": "r²SCAN+U (U = 1.4 eV on Ti)", "starting_structure": "a calculated one from the Alexandria database", "slab": {"atoms": 60, "thickness_A": 27.8, "surface_cell": {"a": 5.28, "b": 5.28, "gamma": 120.0}}}, "values": {"surface_energy_J_per_m2": 1.51, "ionisation_energy_eV": 5.58, "electron_affinity_eV": 4.17, "ionisation_energy_hse06_eV": 6.26, "electron_affinity_hse06_eV": 3.93, "gap_at_face_eV": 0.43, "filled_surface_states_above_valence_top_eV": 0.99, "tensile_surface_stress_averaged_over_directions_N_per_m": -3.2, "outer_atoms_move_out_from_slab_middle_A": {"Sc": -1.24}, "moment_within_spheres_of_topmost_atoms_μB": {"Ti": 0.52}, "their_moment_within_spheres_in_the_crystal_μB": {"Ti": 0.67}}, "ground_state": {"method": "r²SCAN+U", "program": "dft", "energy_above_hull_meV_per_atom": 33, "magnetic_order": "antiferromagnetic"}, "notes_on_the_results": {"notes": ["Relaxing moves Sc atoms by up to 1.2 Å, so the values are of a face that has rearranged, and may no longer end as it was cut.", "In HSE06 the crystal and the slab may have their open shells in different states, so its band edges are less sure.", "In the slab's middle, the orbitals that have a U started from the crystal's own filling. Near its faces they went on from a thinner slab's, which had started from that too. The free atoms were slightly shaken. Some or all of the outer Ti ions ended in another filling than the crystal's. The outer ions' other fillings weren't searched, and one may lie lower.", "Another cut of this face, which the learned potential puts about as low or lower, wasn't calculated to the end or failed a check."]}, "run_times": {"this_property": ["The learned potential PET-OMat, first guess at the structure, which DFT may not use (20 atoms): 7 s on 4 vCPUs (AMD EPYC).", "The learned potential PET-OMat, screening and relaxations of candidate slabs, 4 runs: from 58 s (at most 96 atoms, 1 face) to 6.2 min (at most 200 atoms, 8 faces) on 16 vCPUs, summing to 9.6 min.", "r²SCAN+U relaxation in a fixed cell, 8 runs (spin-polarised): from 61 s (20 atoms, 144 k-points, 6 steps) to 9.3 min (60 atoms, 25 k-points, cell with vacuum, 6 steps) on 16 vCPUs, summing to 35 min.", "r²SCAN+U relaxation in a fixed cell (20 atoms, 48 k-points, spin-polarised, 6 steps): 54 s on 4 vCPUs (AMD EPYC 9R45).", "r²SCAN+U single point, 3 runs (20 atoms, spin-polarised): from 23 s (56 k-points) to 47 s (48 k-points) on 4 vCPUs, summing to 96 s.", "r²SCAN+U single point, 7 runs (spin-polarised): from 17 s (20 atoms, 144 k-points) to 1.9 min (60 atoms, 12 k-points, cell with vacuum) on 16 vCPUs, summing to 7.5 min.", "r²SCAN+U single point with band energies (60 atoms, 36 k-points, bands at 38 k-points, spin-polarised, cell with vacuum): 7.7 min on 16 vCPUs (Intel Xeon).", "r²SCAN+U single point with band energies (20 atoms, 32 k-points, bands at 1 k-point, spin-polarised): 12 s on 4 vCPUs (Intel Xeon).", "HSE06 single point (20 atoms, 32 k-points, spin-polarised): 18 s on 16 vCPUs (Intel Xeon).", "HSE06 single point (40 atoms, 16 k-points, spin-polarised, cell with vacuum): 58 min on 16 vCPUs (AMD EPYC).", "Together these used 32 vCPU-hours.", "These runs were for 4 cuts of its faces together."]}}